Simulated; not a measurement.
{"formula": "B4C", "space_group": "Cm", "property": "the elastic constants, and the bulk, shear and Young's moduli", "method": {"name": "small strains, starting from the crystal as relaxed in revTPSS", "program": "VASP 6.6.1", "run_in": "revTPSS", "as_run": ["VASP strained the relaxed crystal, in revTPSS."], "by_quantity": ["elastic constant C₁₁, elastic constant C₁₂, elastic constant C₁₃, elastic constant C₃₃, elastic constant C₄₄, elastic constant C₆₆: revTPSS; in the model cell's axes, which needn't be the real crystal's"], "in_general": "The cell is strained slightly along each independent direction, its atoms are relaxed, and the elastic constants are read from the stresses, in the ground state's own method and magnetic order. The moduli are Hill's means for a dense polycrystal at 0 K. They say how a perfect crystal gives at first, and nothing of when it yields or breaks. Our DFT code, VASP or ABINIT gives the forces and stresses, and our own scripts fit the constants to them. Outside our DFT code they also relax the atoms, and they correct VASP's stress for its cutoff.", "caveats": ["Real boron carbide has mostly B₁₁C icosahedra and C–B–C chains, and is rhombohedral because the C takes different places in different icosahedra. In this ordered monoclinic model it always takes the same."]}, "notes": ["VASP strained the relaxed crystal, in revTPSS."], "structure": {"cell": {"a": 8.751, "b": 5.581, "c": 5.033, "beta": 118.75}, "sites": [["B", "2a", 0, 0, 0], ["B", "2a", 0.184, 0, 0.6563], ["B", "2a", 0.3818, 0, 0.6302], ["B", "2a", 0.6933, 0, 0.8076], ["B", "4b", 0.0238, 0.1629, 0.3241], ["B", "4b", 0.132, 0.2569, 0.1182], ["B", "4b", 0.2499, 0.2544, 0.5134], ["B", "4b", 0.3559, 0.1614, 0.303], ["C", "2a", 0.196, 0, 0.9935], ["C", "2a", 0.5711, 0, 0.9217], ["C", "2a", 0.8181, 0, 0.701]], "relaxed_in": "revTPSS", "starting_structure": "a calculated one from the Materials Project"}, "values": {"bulk_modulus_in_GPa": 242, "shear_modulus_in_GPa": 197, "Young's_modulus_in_GPa": 466}, "notes_on_the_results": {"notes": ["Elastic constants in GPa (atoms relaxed under strains of about 1%, x along a and y in the plane of a and b): C₁₁ = 501, C₁₂ = 106, C₁₃ = 95.1, C₂₂ = 541, C₂₃ = 92.8, C₃₃ = 558, C₄₄ = 200, C₅₅ = 189, C₆₆ = 187, C₁₅ = −35.3, C₂₅ = 57.3, C₃₅ = 36.2, C₄₆ = 37.5.", "A polycrystal, by Hill's mean: bulk modulus 242 GPa, shear modulus 197 GPa, Young's modulus 466 GPa, Poisson's ratio 0.18."]}, "run_times": {"this_calculation": ["The learned potential PET-OMat, finite-difference Hessian to precondition DFT's relaxation, 9 runs (15 atoms): 11 to 14 s each on 4 vCPUs (AMD EPYC), summing to 1.8 min.", "VASP, revTPSS relaxation in a fixed cell for the elastic constants, 9 runs (15 atoms, 180 k-points): from 87 s (2 steps) to 2.7 min (4 steps) on 16 vCPUs (AMD EPYC), summing to 19 min.", "Together these used 5.1 vCPU-hours."]}}